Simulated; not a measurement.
{"material": "amorphous Si₀.₇Ta₀.₃O₂.₁₅ on AlGaAs₂", "family": "amorphous insulators on silicon, germanium and other cubic channels", "design": {"channel": "AlGaAs2", "host": "Si", "guest": "Ta", "share": 0.3, "nitrogen": 0}, "what": "one periodic stack of amorphous Si₀.₇Ta₀.₃O₂.₁₅ and AlGaAs₂(001), with two interfaces", "formula": "Al24Ga24Ta14As40O111Si32", "method": "A stack is periodic, with two abrupt interfaces on AlGaAs₂(001), and has no native oxide, interlayer, hydrogen or fixed charge. Both of the channel's faces end in Al and Ga. The insulator has just enough extra anions to take the electrons of the faces' cut bonds. The channel is an unstrained, ordered cell of eight atoms, and not a random alloy. The insulator was melted and quenched between the faces by the learned potential PET-MAD, with every mass set to 25 u, under restraints that keep the channel whole, its back bonds free of anions, the anions apart and the film unpolarised. Then r²SCAN relaxed it for up to about eight steps at one k-point, with the channel's inner planes held, and lined up the two sides by the potentials at their atoms. The insulator's edges are medians over 6 cells of the glass alone, which PET-MAD quenched and r²SCAN relaxed. They are from PBE0 with 1/ε∞ of exact exchange, in one snapshot of PET-MAD's zero-point and 300 K vibrations. The channel's edges are HSE06's at r²SCAN's lattice, with the valence edge raised as spin–orbit coupling raises r²SCAN's. The code is our DFT code, but for the channel's lattice and spin–orbit shift and the glass's ε∞, which are VASP's.", "check_against_measurements": {"summary": "This method failed its check, against internal photoemission from one group on 12 channels and photoemission from seven groups on silicon. Between channels, a change in the insulator's conduction edge over the channel's valence edge was 0.68 eV off (root mean square), where 0.5 was allowed and predicting no change gives 0.70. A change of insulator was 0.69 eV off for electrons, against 0.64, and 0.87 for holes, against 0.92. Without silica, both were about twice as far off as predicting no change. Against internal photoemission, the conduction edges of insulators other than silica lay 0.5 eV too low on silicon, on average, and 0.5 eV too high on germanium. Barriers for holes were 0.7 eV too high on average, and Al₂O₃'s and HfO₂'s on silicon 0.9 to 2.3 eV too high. Nine of the alloy channels weren't compared, SiGe among them. The channel's gap, which the barrier for electrons subtracts, is unchecked, as are the density, the permittivity and the bonds.", "properties": {}}, "caveats": ["The potential feels no long-range field, and it sets where the ions near the interface end up, and so the interface's dipole. Melting eight pairs again in r²SCAN moved their mean barriers by up to 0.7 eV, and the standard errors leave that out.", "A stack has a gap if r²SCAN gives it over 0.3 eV at its one k-point. The others are averaged in, and the mean is unsound if they are the majority.", "By our own rule, a cell is partly crystallised if its cations' strongest Bragg peak is over half a perfect crystal's. Glassy ones have 0.15 to 0.4 of it, and some lie between.", "The hybrid's gaps of these glasses can miss those of real films by about 2 eV either way. Silica's is 9.9 eV against a measured 8.9 (Afanas'ev and Stesmans, 2000)."], "this_stack": {"electron_barrier_ev": 1.449, "hole_barrier_ev": 4.849, "r2scan_gap_at_one_k_point_ev": 1.757}, "mean_of_all_stacks": {"electron_barrier_ev": 0.99, "hole_barrier_ev": 5.31, "percent_with_a_gap": 90.0}, "partly_crystallised": false, "strongest_bragg_peak_of_the_cations": 0.195, "mean_atom_of_the_channel_faces": {"bonds_to_insulator_anions": 2.062, "bonds_to_insulator_cations": 0.125, "bonds_along_the_face": 0.0, "share_with_under_four_bonds": 0.188}, "largest_force_left_ev_angstrom": 0.087, "quench_ps": 13.8, "structure_from_learned_potential": {"lattice_angstrom": [[11.347, 0.0, 0.0], [0.0, 11.347, 0.0], [0.0, 0.0, 34.405]], "sites_fractional": [["Al", 0.0195, 0.0082, 0.4169], ["Ga", 0.222, 0.2039, 0.4001], ["Al", 0.0245, 0.5333, 0.4147], ["Ga", 0.2518, 0.7377, 0.4014], ["Al", 0.5207, 0.03, 0.4237], ["Ga", 0.7351, 0.2635, 0.4158], ["Al", 0.4773, 0.4828, 0.4246], ["Ga", 0.7643, 0.7644, 0.4026], ["As", 0.1228, 0.3791, 0.3732], ["As", 0.3864, 0.1123, 0.3686], ["As", 0.1216, 0.8762, 0.3697], ["As", 0.3903, 0.6132, 0.3684], ["As", 0.6192, 0.382, 0.3699], ["As", 0.8754, 0.1289, 0.3776], ["As", 0.6246, 0.8921, 0.3713], ["As", 0.8883, 0.6278, 0.3669], ["Al", 0.9955, 0.2506, 0.3323], ["Ga", 0.2512, 0.9972, 0.3288], ["Al", 0.0045, 0.7552, 0.327], ["Ga", 0.2524, 0.4991, 0.3298], ["Al", 0.5036, 0.2515, 0.3297], ["Ga", 0.7557, 0.0088, 0.3309], ["Al", 0.5048, 0.7529, 0.33], ["Ga", 0.7486, 0.4967, 0.3297], ["As", 0.1246, 0.125, 0.2886], ["As", 0.3754, 0.375, 0.2886], ["As", 0.1246, 0.625, 0.2886], ["As", 0.3754, 0.875, 0.2886], ["As", 0.6246, 0.125, 0.2886], ["As", 0.8754, 0.375, 0.2886], ["As", 0.6246, 0.625, 0.2886], ["As", 0.8754, 0.875, 0.2886], ["Al", 0.0, 0.0, 0.2474], ["Ga", 0.25, 0.25, 0.2474], ["Al", 0.0, 0.5, 0.2474], ["Ga", 0.25, 0.75, 0.2474], ["Al", 0.5, 0.0, 0.2474], ["Ga", 0.75, 0.25, 0.2474], ["Al", 0.5, 0.5, 0.2474], ["Ga", 0.75, 0.75, 0.2474], ["As", 0.1246, 0.375, 0.2061], ["As", 0.3754, 0.125, 0.2061], ["As", 0.1246, 0.875, 0.2061], ["As", 0.3754, 0.625, 0.2061], ["As", 0.6246, 0.375, 0.2061], ["As", 0.8754, 0.125, 0.2061], ["As", 0.6246, 0.875, 0.2061], ["As", 0.8754, 0.625, 0.2061], ["Al", 0.0, 0.25, 0.1649], ["Ga", 0.25, 0.0, 0.1649], ["Al", 0.0, 0.75, 0.1649], ["Ga", 0.25, 0.5, 0.1649], ["Al", 0.5, 0.25, 0.1649], ["Ga", 0.75, 0.0, 0.1649], ["Al", 0.5, 0.75, 0.1649], ["Ga", 0.75, 0.5, 0.1649], ["As", 0.1246, 0.125, 0.1237], ["As", 0.3754, 0.375, 0.1237], ["As", 0.1246, 0.625, 0.1237], ["As", 0.3754, 0.875, 0.1237], ["As", 0.6246, 0.125, 0.1237], ["As", 0.8754, 0.375, 0.1237], ["As", 0.6246, 0.625, 0.1237], ["As", 0.8754, 0.875, 0.1237], ["Al", 0.9976, 0.0045, 0.082], ["Ga", 0.2482, 0.2516, 0.0841], ["Al", 0.9945, 0.5056, 0.0823], ["Ga", 0.2439, 0.7567, 0.0808], ["Al", 0.4988, 0.0003, 0.0828], ["Ga", 0.7538, 0.2516, 0.0791], ["Al", 0.5025, 0.4975, 0.0816], ["Ga", 0.7486, 0.7535, 0.0814], ["As", 0.1011, 0.3579, 0.0473], ["As", 0.3795, 0.1316, 0.0427], ["As", 0.1199, 0.8925, 0.0361], ["As", 0.3646, 0.6209, 0.0429], ["As", 0.6374, 0.3876, 0.0374], ["As", 0.8883, 0.1309, 0.0383], ["As", 0.6171, 0.876, 0.0408], ["As", 0.8809, 0.6402, 0.038], ["Al", 0.0111, 0.2454, 0.9855], ["Ga", 0.2247, 0.054, 0.9997], ["Al", 0.9699, 0.7939, 0.9948], ["Ga", 0.2393, 0.4705, 0.0129], ["Al", 0.4856, 0.28, 0.0034], ["Ga", 0.7537, 0.0033, 0.0041], ["Al", 0.5084, 0.7233, 0.0025], ["Ga", 0.7349, 0.5516, 0.9945], ["O", 0.1235, 0.1134, 0.4265], ["O", 0.9712, 0.9904, 0.7641], ["O", 0.087, 0.0998, 0.8649], ["Ta", 0.6971, 0.2978, 0.8759], ["O", 0.6882, 0.6719, 0.8258], ["O", 0.1855, 0.4173, 0.7703], ["O", 0.5875, 0.1582, 0.7052], ["O", 0.9623, 0.9284, 0.6592], ["Si", 0.9618, 0.9029, 0.4977], ["O", 0.4473, 0.1335, 0.641], ["O", 0.8801, 0.2044, 0.519], ["O", 0.5954, 0.3645, 0.7397], ["O", 0.6168, 0.1592, 0.4356], ["O", 0.4694, 0.294, 0.5797], ["Ta", 0.5132, 0.4303, 0.6959], ["O", 0.6667, 0.4213, 0.6666], ["Si", 0.2068, 0.1792, 0.8597], ["Ta", 0.0203, 0.5779, 0.6563], ["O", 0.7715, 0.7704, 0.9091], ["Si", 0.5903, 0.1291, 0.9404], ["O", 0.4644, 0.3782, 0.6457], ["O", 0.1476, 0.2993, 0.7064], ["Ta", 0.6132, 0.2105, 0.7591], ["Si", 0.1331, 0.145, 0.607], ["Ta", 0.7951, 0.3476, 0.5233], ["O", 0.7035, 0.3272, 0.5662], ["O", 0.2558, 0.2056, 0.9024], ["O", 0.0573, 0.6179, 0.5546], ["Ta", 0.4525, 0.809, 0.4786], ["O", 0.2322, 0.6552, 0.5043], ["O", 0.7558, 0.3496, 0.4664], ["O", 0.4548, 0.3363, 0.4394], ["O", 0.6567, 0.2089, 0.6315], ["O", 0.6231, 0.1561, 0.8957], ["Ta", 0.7352, 0.63, 0.878], ["Si", 0.5209, 0.378, 0.825], ["O", 0.1244, 0.5694, 0.8922], ["Si", 0.0731, 0.1938, 0.6877], ["O", 0.0219, 0.4721, 0.6129], ["O", 0.4289, 0.8773, 0.597], ["Si", 0.6757, 0.8879, 0.6832], ["O", 0.4049, 0.3158, 0.8072], ["Si", 0.1634, 0.4239, 0.8166], ["O", 0.9253, 0.3708, 0.9765], ["O", 0.4167, 0.8558, 0.8846], ["O", 0.5547, 0.9042, 0.4526], ["O", 0.4582, 0.7163, 0.8277], ["O", 0.623, 0.5228, 0.5942], ["O", 0.7336, 0.4646, 0.8671], ["O", 0.2641, 0.1927, 0.5969], ["O", 0.1801, 0.4399, 0.4782], ["Si", 0.0395, 0.4816, 0.5665], ["O", 0.5406, 0.684, 0.4971], ["O", 0.7017, 0.1078, 0.9675], ["O", 0.9143, 0.5101, 0.4484], ["Ta", 0.3917, 0.9088, 0.9355], ["O", 0.9544, 0.4185, 0.8999], ["O", 0.5133, 0.5923, 0.6941], ["O", 0.3631, 0.3686, 0.9902], ["O", 0.4209, 0.1055, 0.4562], ["O", 0.7569, 0.9444, 0.7169], ["O", 0.3506, 0.7359, 0.7131], ["O", 0.3619, 0.3906, 0.7185], ["O", 0.1513, 0.6159, 0.4316], ["O", 0.1563, 0.4094, 0.5541], ["Si", 0.88, 0.8335, 0.6353], ["O", 0.1635, 0.428, 0.9618], ["O", 0.2287, 0.7727, 0.5685], ["O", 0.9596, 0.7152, 0.6325], ["Si", 0.875, 0.8409, 0.9301], ["Si", 0.4906, 0.9488, 0.5615], ["O", 0.8409, 0.8809, 0.5928], ["O", 0.1072, 0.2399, 0.5029], ["O", 0.9904, 0.7692, 0.9446], ["Si", 0.2598, 0.5385, 0.8824], ["O", 0.046, 0.1619, 0.571], ["Si", 0.0021, 0.5257, 0.8723], ["Ta", 0.8684, 0.0577, 0.7348], ["O", 0.1786, 0.8434, 0.6742], ["O", 0.8979, 0.9561, 0.9019], ["O", 0.3264, 0.7092, 0.636], ["Ta", 0.2693, 0.3195, 0.9454], ["Si", 0.2459, 0.3307, 0.7387], ["Si", 0.4613, 0.3315, 0.5328], ["O", 0.4129, 0.7868, 0.9684], ["O", 0.0558, 0.8038, 0.5124], ["O", 0.837, 0.1994, 0.8614], ["O", 0.5464, 0.6918, 0.7607], ["O", 0.4226, 0.8982, 0.523], ["O", 0.8457, 0.8888, 0.9758], ["Si", 0.239, 0.5662, 0.4676], ["Si", 0.8649, 0.4138, 0.9372], ["Ta", 0.6149, 0.3704, 0.6184], ["O", 0.7613, 0.8018, 0.6588], ["Si", 0.4913, 0.7138, 0.7185], ["O", 0.3707, 0.5557, 0.4532], ["O", 0.5699, 0.6629, 0.8919], ["Si", 0.3517, 0.7572, 0.5929], ["O", 0.6974, 0.7268, 0.5566], ["Ta", 0.9431, 0.1105, 0.8914], ["Si", 0.1937, 0.3466, 0.5138], ["Si", 0.5024, 0.2204, 0.4607], ["O", 0.4482, 0.0824, 0.5655], ["Si", 0.1049, 0.9566, 0.6618], ["O", 0.1656, 0.2936, 0.8356], ["O", 0.7279, 0.523, 0.5159], ["O", 0.5455, 0.2513, 0.5051], ["O", 0.7626, 0.1467, 0.7664], ["O", 0.1441, 0.0064, 0.6192], ["Si", 0.0141, 0.1569, 0.5257], ["O", 0.7962, 0.5386, 0.9429], ["Si", 0.3647, 0.1826, 0.7953], ["O", 0.774, 0.7131, 0.4529], ["Ta", 0.5796, 0.6059, 0.5485], ["O", 0.9044, 0.6271, 0.8682], ["Ta", 0.7578, 0.5521, 0.4627], ["O", 0.9231, 0.5264, 0.6906], ["O", 0.2653, 0.5051, 0.8362], ["O", 0.4862, 0.1204, 0.7796], ["O", 0.5331, 0.5066, 0.8065], ["O", 0.7578, 0.321, 0.9257], ["Si", 0.5811, 0.1227, 0.6592], ["O", 0.5344, 0.3598, 0.8708], ["O", 0.1676, 0.6155, 0.6808], ["O", 0.3258, 0.8022, 0.4444], ["O", 0.3371, 0.6523, 0.8914], ["O", 0.1285, 0.0616, 0.6927], ["O", 0.0362, 0.4779, 0.8287], ["O", 0.4956, 0.225, 0.9561], ["O", 0.9401, 0.1795, 0.7043], ["O", 0.9709, 0.1722, 0.9387], ["O", 0.6063, 0.632, 0.9823], ["O", 0.5202, 0.0026, 0.9418], ["O", 0.3285, 0.3047, 0.5183], ["Si", 0.2582, 0.7262, 0.6772], ["O", 0.6189, 0.538, 0.4355], ["O", 0.0226, 0.025, 0.5109], ["O", 0.2581, 0.987, 0.9507], ["Si", 0.752, 0.8585, 0.5561], ["O", 0.1661, 0.1984, 0.9782], ["O", 0.3152, 0.4287, 0.9062], ["Si", 0.4507, 0.7185, 0.8745], ["O", 0.6344, 0.2917, 0.8113], ["O", 0.2799, 0.2041, 0.7583], ["Si", 0.5608, 0.6465, 0.805], ["O", 0.3034, 0.1142, 0.8312], ["O", 0.8326, 0.8847, 0.5178], ["O", 0.5616, 0.8204, 0.6988], ["O", 0.9538, 0.9135, 0.4507], ["Si", 0.4037, 0.1729, 0.5983], ["O", 0.0723, 0.22, 0.6414], ["O", 0.4394, 0.6686, 0.5698], ["O", 0.6329, 0.9416, 0.5572], ["O", 0.4977, 0.4661, 0.5293], ["O", 0.6295, 0.9903, 0.6541], ["Si", 0.1424, 0.7161, 0.5355], ["O", 0.9294, 0.4271, 0.5421]]}, "structure_after_r2scan": {"lattice_angstrom": [[11.347, 0.0, 0.0], [0.0, 11.347, 0.0], [0.0, 0.0, 34.405]], "sites_fractional": [["Al", 0.0195, 0.0051, 0.4186], ["Ga", 0.2202, 0.2005, 0.4014], ["Al", 0.019, 0.5254, 0.4143], ["Ga", 0.2453, 0.7317, 0.4025], ["Al", 0.5199, 0.0185, 0.4234], ["Ga", 0.7321, 0.2545, 0.4158], ["Al", 0.4753, 0.4708, 0.4244], ["Ga", 0.7631, 0.7592, 0.4038], ["As", 0.1223, 0.3744, 0.3737], ["As", 0.384, 0.1091, 0.3697], ["As", 0.1195, 0.8735, 0.371], ["As", 0.3872, 0.6109, 0.3697], ["As", 0.6161, 0.3755, 0.3707], ["As", 0.8746, 0.1254, 0.3784], ["As", 0.6246, 0.8872, 0.3719], ["As", 0.8855, 0.6246, 0.3673], ["Al", 0.9945, 0.2484, 0.3322], ["Ga", 0.2494, 0.9953, 0.3291], ["Al", 0.0026, 0.7535, 0.3273], ["Ga", 0.2504, 0.4974, 0.3298], ["Al", 0.4994, 0.2471, 0.3295], ["Ga", 0.7549, 0.0066, 0.3308], ["Al", 0.5014, 0.7498, 0.3302], ["Ga", 0.7448, 0.4938, 0.3298], ["As", 0.1246, 0.125, 0.2886], ["As", 0.3754, 0.375, 0.2886], ["As", 0.1246, 0.625, 0.2886], ["As", 0.3754, 0.875, 0.2886], ["As", 0.6246, 0.125, 0.2886], ["As", 0.8754, 0.375, 0.2886], ["As", 0.6246, 0.625, 0.2886], ["As", 0.8754, 0.875, 0.2886], ["Al", 0.0, 0.0, 0.2474], ["Ga", 0.25, 0.25, 0.2474], ["Al", 0.0, 0.5, 0.2474], ["Ga", 0.25, 0.75, 0.2474], ["Al", 0.5, 0.0, 0.2474], ["Ga", 0.75, 0.25, 0.2474], ["Al", 0.5, 0.5, 0.2474], ["Ga", 0.75, 0.75, 0.2474], ["As", 0.1246, 0.375, 0.2061], ["As", 0.3754, 0.125, 0.2061], ["As", 0.1246, 0.875, 0.2061], ["As", 0.3754, 0.625, 0.2061], ["As", 0.6246, 0.375, 0.2061], ["As", 0.8754, 0.125, 0.2061], ["As", 0.6246, 0.875, 0.2061], ["As", 0.8754, 0.625, 0.2061], ["Al", 0.0, 0.25, 0.1649], ["Ga", 0.25, 0.0, 0.1649], ["Al", 0.0, 0.75, 0.1649], ["Ga", 0.25, 0.5, 0.1649], ["Al", 0.5, 0.25, 0.1649], ["Ga", 0.75, 0.0, 0.1649], ["Al", 0.5, 0.75, 0.1649], ["Ga", 0.75, 0.5, 0.1649], ["As", 0.1246, 0.125, 0.1237], ["As", 0.3754, 0.375, 0.1237], ["As", 0.1246, 0.625, 0.1237], ["As", 0.3754, 0.875, 0.1237], ["As", 0.6246, 0.125, 0.1237], ["As", 0.8754, 0.375, 0.1237], ["As", 0.6246, 0.625, 0.1237], ["As", 0.8754, 0.875, 0.1237], ["Al", 0.993, 0.0069, 0.0817], ["Ga", 0.246, 0.2505, 0.0834], ["Al", 0.9932, 0.5058, 0.0821], ["Ga", 0.2403, 0.7596, 0.0831], ["Al", 0.4978, 0.0018, 0.0832], ["Ga", 0.7545, 0.2489, 0.0792], ["Al", 0.5063, 0.4957, 0.0832], ["Ga", 0.748, 0.7536, 0.0819], ["As", 0.1014, 0.3633, 0.044], ["As", 0.3752, 0.1271, 0.0422], ["As", 0.1142, 0.8843, 0.0378], ["As", 0.3749, 0.6314, 0.0479], ["As", 0.6325, 0.384, 0.0371], ["As", 0.8916, 0.1386, 0.0372], ["As", 0.6183, 0.8788, 0.042], ["As", 0.8761, 0.6366, 0.038], ["Al", 0.0279, 0.2691, 0.978], ["Ga", 0.2177, 0.0398, 0.0016], ["Al", 0.9616, 0.7916, 0.9963], ["Ga", 0.26, 0.4773, 0.0232], ["Al", 0.4719, 0.2842, 0.0046], ["Ga", 0.7513, 0.0098, 0.0062], ["Al", 0.5113, 0.7293, 0.0044], ["Ga", 0.7282, 0.5461, 0.9957], ["O", 0.1231, 0.1102, 0.4287], ["O", 0.9593, 0.9813, 0.7657], ["O", 0.0807, 0.0911, 0.8653], ["Ta", 0.685, 0.29, 0.8768], ["O", 0.6738, 0.6636, 0.8289], ["O", 0.1819, 0.4083, 0.773], ["O", 0.5794, 0.1445, 0.7056], ["O", 0.9533, 0.9152, 0.6611], ["Si", 0.9603, 0.8942, 0.5004], ["O", 0.4406, 0.1209, 0.6415], ["O", 0.8747, 0.1921, 0.5199], ["O", 0.5807, 0.3503, 0.7401], ["O", 0.6159, 0.149, 0.4361], ["O", 0.4655, 0.2799, 0.5802], ["Ta", 0.5024, 0.4182, 0.696], ["O", 0.656, 0.4089, 0.6678], ["Si", 0.2022, 0.1669, 0.86], ["Ta", 0.0143, 0.5629, 0.6562], ["O", 0.7615, 0.7673, 0.9111], ["Si", 0.5715, 0.129, 0.9428], ["O", 0.4558, 0.3682, 0.6455], ["O", 0.1291, 0.2895, 0.7108], ["Ta", 0.6049, 0.1977, 0.7595], ["Si", 0.1255, 0.1392, 0.6086], ["Ta", 0.7897, 0.3357, 0.5236], ["O", 0.6995, 0.3151, 0.5673], ["O", 0.2629, 0.1864, 0.9017], ["O", 0.053, 0.6064, 0.5564], ["Ta", 0.449, 0.796, 0.4782], ["O", 0.2271, 0.639, 0.5053], ["O", 0.7516, 0.3396, 0.4679], ["O", 0.4524, 0.3255, 0.4414], ["O", 0.6511, 0.197, 0.6326], ["O", 0.609, 0.1519, 0.8982], ["Ta", 0.7241, 0.6225, 0.8818], ["Si", 0.5116, 0.3679, 0.8242], ["O", 0.1116, 0.5603, 0.8944], ["Si", 0.0618, 0.1834, 0.6897], ["O", 0.0167, 0.4569, 0.613], ["O", 0.4262, 0.8636, 0.5973], ["Si", 0.6665, 0.8744, 0.684], ["O", 0.3962, 0.3041, 0.8065], ["Si", 0.1577, 0.4162, 0.8191], ["O", 0.9079, 0.3716, 0.9769], ["O", 0.4104, 0.8471, 0.8865], ["O", 0.5513, 0.8908, 0.4528], ["O", 0.443, 0.6984, 0.831], ["O", 0.6205, 0.5102, 0.5952], ["O", 0.7178, 0.4573, 0.869], ["O", 0.258, 0.1821, 0.5983], ["O", 0.1781, 0.4256, 0.4783], ["Si", 0.0352, 0.4689, 0.5666], ["O", 0.5379, 0.6715, 0.4985], ["O", 0.6787, 0.1104, 0.9719], ["O", 0.9092, 0.5014, 0.4486], ["Ta", 0.3775, 0.9014, 0.937], ["O", 0.9369, 0.4117, 0.8996], ["O", 0.5028, 0.5801, 0.6978], ["O", 0.3468, 0.3732, 0.9913], ["O", 0.4215, 0.0914, 0.4572], ["O", 0.7459, 0.9307, 0.7184], ["O", 0.3401, 0.7271, 0.7142], ["O", 0.3487, 0.3782, 0.7181], ["O", 0.1466, 0.6059, 0.4326], ["O", 0.1531, 0.3984, 0.5543], ["Si", 0.8717, 0.8199, 0.6367], ["O", 0.1257, 0.3685, 0.9503], ["O", 0.2256, 0.7579, 0.5695], ["O", 0.9513, 0.702, 0.6341], ["Si", 0.8651, 0.8384, 0.9322], ["Si", 0.4858, 0.9358, 0.5615], ["O", 0.8332, 0.8701, 0.5947], ["O", 0.1031, 0.2259, 0.505], ["O", 0.9798, 0.7647, 0.9462], ["Si", 0.2483, 0.5312, 0.8858], ["O", 0.036, 0.1633, 0.5739], ["Si", 0.9904, 0.5184, 0.8731], ["Ta", 0.8571, 0.0451, 0.7355], ["O", 0.1723, 0.8352, 0.6745], ["O", 0.8887, 0.9548, 0.9047], ["O", 0.3228, 0.6994, 0.6372], ["Ta", 0.267, 0.2988, 0.9446], ["Si", 0.2354, 0.3208, 0.7402], ["Si", 0.4572, 0.3175, 0.533], ["O", 0.4085, 0.7868, 0.9719], ["O", 0.0524, 0.7915, 0.5139], ["O", 0.8252, 0.193, 0.8626], ["O", 0.5326, 0.6889, 0.7636], ["O", 0.4202, 0.8836, 0.5231], ["O", 0.8381, 0.8882, 0.9778], ["Si", 0.2351, 0.5532, 0.4674], ["Si", 0.8482, 0.4095, 0.937], ["Ta", 0.6078, 0.3586, 0.6185], ["O", 0.7533, 0.7879, 0.6604], ["Si", 0.4803, 0.7038, 0.7206], ["O", 0.3679, 0.5439, 0.4539], ["O", 0.5585, 0.654, 0.8955], ["Si", 0.3493, 0.7432, 0.5935], ["O", 0.6917, 0.7159, 0.5589], ["Ta", 0.9364, 0.1067, 0.8917], ["Si", 0.19, 0.3338, 0.5141], ["Si", 0.501, 0.2075, 0.461], ["O", 0.4398, 0.0683, 0.5661], ["Si", 0.0953, 0.9471, 0.6628], ["O", 0.1616, 0.2864, 0.8386], ["O", 0.7235, 0.5129, 0.5173], ["O", 0.5424, 0.2368, 0.506], ["O", 0.7548, 0.1356, 0.7675], ["O", 0.1319, 0.0, 0.6205], ["Si", 0.0081, 0.1471, 0.5284], ["O", 0.7794, 0.5357, 0.9413], ["Si", 0.3568, 0.1705, 0.7948], ["O", 0.7694, 0.7059, 0.4542], ["Ta", 0.5769, 0.5929, 0.5485], ["O", 0.8923, 0.6196, 0.8693], ["Ta", 0.7538, 0.5451, 0.4636], ["O", 0.9204, 0.5078, 0.6907], ["O", 0.2579, 0.4972, 0.8397], ["O", 0.478, 0.1074, 0.7796], ["O", 0.5243, 0.4963, 0.8056], ["O", 0.7426, 0.3144, 0.927], ["Si", 0.5745, 0.1101, 0.6594], ["O", 0.5213, 0.3501, 0.8701], ["O", 0.1601, 0.6063, 0.6811], ["O", 0.3176, 0.7931, 0.4466], ["O", 0.3239, 0.6463, 0.8956], ["O", 0.1174, 0.0507, 0.6945], ["O", 0.0293, 0.4695, 0.8301], ["O", 0.4759, 0.2296, 0.9564], ["O", 0.9268, 0.1663, 0.7043], ["O", 0.9691, 0.1763, 0.9371], ["O", 0.6048, 0.6341, 0.9843], ["O", 0.496, 0.0069, 0.9444], ["O", 0.3238, 0.2898, 0.5197], ["Si", 0.2505, 0.7166, 0.6774], ["O", 0.6153, 0.5286, 0.4371], ["O", 0.0198, 0.0112, 0.5186], ["O", 0.2379, 0.9673, 0.9521], ["Si", 0.7468, 0.8472, 0.5573], ["O", 0.1693, 0.1819, 0.98], ["O", 0.3054, 0.4244, 0.9105], ["Si", 0.4391, 0.7087, 0.8776], ["O", 0.625, 0.2815, 0.8111], ["O", 0.2698, 0.1925, 0.7586], ["Si", 0.5489, 0.637, 0.8072], ["O", 0.2947, 0.102, 0.8304], ["O", 0.83, 0.8723, 0.5197], ["O", 0.5526, 0.8073, 0.6999], ["O", 0.9547, 0.9141, 0.454], ["Si", 0.3973, 0.1602, 0.5985], ["O", 0.0702, 0.2138, 0.644], ["O", 0.4369, 0.6522, 0.5717], ["O", 0.6288, 0.932, 0.5584], ["O", 0.4931, 0.4524, 0.5306], ["O", 0.6217, 0.977, 0.655], ["Si", 0.1391, 0.7023, 0.5361], ["O", 0.9247, 0.4156, 0.5424]]}, "definitions": "The barrier for holes is the channel's valence edge less the insulator's, and that for electrons is the insulator's conduction edge less the channel's. By our own rule, the glass's valence edge passes over one filled level for every 20 anions, which in oxides usually puts it 0.2 to 0.7 eV under the highest, and with nitrogen can put it further. Its conduction edge passes over up to as many empty levels that are spread over fewer than ten atoms.", "run_times": ["r²SCAN and HSE06 on the channel's crystal in our DFT code (8 atoms): 41 s on 16 vCPUs (AMD EPYC).", "melt, quench and vibrations of the glass with PET-MAD, 6 runs (107 atoms): 2,480 to 3,565 s each on 4 vCPUs (AMD EPYC).", "r²SCAN relaxation of the glass in our DFT code, 6 runs (107 atoms): 156 to 542 s each on 16 vCPUs (Intel Xeon).", "levels of the glass in our DFT code, once with HSE06 and twice with dielectric-dependent PBE0, 6 runs (107 atoms): 221 to 719 s each on 16 vCPUs (AMD EPYC, Intel Xeon).", "melt and quench of the insulator on the channel with PET-MAD, 10 runs (245 atoms): 529 to 1,305 s each on 16 vCPUs (AMD EPYC, Intel Xeon).", "r²SCAN relaxation of the stack in our DFT code, 10 runs (245 atoms): 223 to 1,096 s each on 16 vCPUs (AMD EPYC, Intel Xeon)."]}